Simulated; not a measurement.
{"material": "AlN with Zn on 8.33% of the cation sites and Si on 8.33% of the cation sites, as a (0001) film at -1% biaxial strain", "series": ["AlN with 4 X on cation sites and 4 Si on cation sites, in a cell of 48 formula units, as a film at -1% strain: the element X changes", "AlN with 4 Zn on cation sites and 4 X on cation sites, in a cell of 48 formula units, as a film at -1% strain: the element X changes", "AlN with 4 Zn on cation sites and 4 Si on cation sites, in a cell of 48 formula units, as a film: the strain changes", "AlN with n Zn on cation sites and n Si on cation sites, in a cell of 48 formula units, as a film at -1% strain: the number n changes"], "method": "Plane-wave PAW DFT in our DFT code, with static nuclei, in a neutral periodic cell of 48 formula units, Al40Zn4Si4N48. Structures were searched with the learned potential PET-MAD, which also proposed the steps, and relaxed on r²SCAN+rVV10's forces at the k-point (¼, ¼, ¼). Values in r²SCAN, PBEsol and LDA are each relaxed again in that functional, on its own lattice, and HSE06's are single points on the r²SCAN+rVV10 structures. Energies, gaps and charges are taken on four k-points that include Γ, after a search for lower electronic states, which also tries spin in the main method, and in the others if the gap is narrow. A gap is between the last filled and the first empty level there, a defect's included. The smooth cutoff is centred at 570 eV, or 510 eV in HSE06. The film is a bulk cell with no surfaces, whose plane is held at this strain from the same composition's stress-free wurtzite phase (positive is tensile). Its height is free. The cations are in one fixed quasi-random arrangement. Coordinations are Hoppe's effective ones, with their weighted bond lengths. The dopants' and vacancies' sites aren't searched again in the reversed state, so it can differ in energy. Uniform reversal is a climbing elastic band on which the columns of atoms along c are held in step. The atoms are otherwise free. A barrier is its top over the starting state. That top wasn't tested for a second unstable direction, so a lower way may lie beside it. The polarisation is half the charge that a reversal moves along c, by Berry phases. Those phases, and the images' and the reversed state's energies, are at (¼, ¼, ¼). The steepest slope is the field along c at which the band's own path would run downhill throughout. Nothing is relaxed in a field, so it only estimates the intrinsic coercive field. Real films switch by nuclei and moving walls, at lower fields. The free path holds no atoms, and its barrier depends on the cell's size. It was searched with PET-MAD, on which its way between the saddles rests. The other methods have only the saddle that is highest in the main one.", "known_errors": ["The checks against measurements give mean differences, for r²SCAN+rVV10 unless another method is named. Our marks were set beforehand. A value's is in brackets, and changes between compositions or stresses have to be within 50% of their size, with 80% going the right way.", "The polarisation, against the remanent one of AlScN, AlBN, AlYN, AlGdN, GaScN and ZnMgO films: 7% off on 15 values (mark 10%); the changes are 37% off; 6 of 6 go the right way. This met our marks.", "The steepest slope of a uniform reversal's energy against its polarisation, in stress-free cells, against alloy films' coercive fields: 4.0 times as large on 9 values (mark 50%). This missed our marks. In clamped AlScN it's 6 times. Films switch by nuclei and moving walls.", "That slope's relative changes, against those of coercive fields: the changes are 39% off; 12 of 14 go the right way. This met our marks.", "Barriers have no measured values. Other dopants weren't checked, nor the effects of vacancies.", "VASP's r²SCAN+rVV10 differs by 1% on 6 barriers (of 228 meV per formula unit on average).", "In undoped crystals, on 24 barriers (of 409 meV per formula unit on average), the differences from the RPA are 3% for r²SCAN+rVV10, 4% for r²SCAN, 8% for PBEsol, 4% for LDA and 2% for HSE06.", "The free path is searched twice, the second time harder, and the lower sound one is kept. ", "Our DFT code warns that the Berry phases' mesh is coarse, but 2×2×4 k-points changed 7 polarisations by 0.2% at most.", "Another quasi-random arrangement of the dopants changed 12 uniform barriers by 4% on average, and 19 meV per formula unit at most."], "starting_state": {"r²SCAN+rVV10": {"a_A": 3.07, "c_A": 5.016, "c_over_a": 1.634, "mean_u": 0.3779, "least_and_most_buckling_of_a_column_A": [0.53, 0.68], "volume_per_cation_site_A3": 20.47, "by_element": {"Al": {"coordination": 3.9, "bond_A": 1.874, "bader_charge_e": 2.5}, "Zn": {"coordination": 4.0, "bond_A": 2.0, "bader_charge_e": 1.1}, "Si": {"coordination": 4.0, "bond_A": 1.772, "bader_charge_e": 3.15}, "N": {"coordination": 3.9, "bond_A": 1.869, "bader_charge_e": -2.44}}, "mean_stress_in_the_plane_GPa": -5.0}, "gap_eV": {"r²SCAN+rVV10": 3.96, "HSE06": 4.81}}, "uniform_reversal": {"by the layered hexagonal structure": {"motion": "Each buckled layer flattens, and buckles the other way.", "barrier_meV_per_formula_unit": {"r²SCAN+rVV10": 532.0, "r²SCAN": 534.1, "PBEsol": 490.4, "LDA": 503.3, "HSE06": 529.9}, "polarisation_uC_per_cm2": {"r²SCAN+rVV10": 141.2, "r²SCAN": 140.8, "PBEsol": 140.4, "LDA": 142.7}, "steepest_slope_as_a_field_there_and_back_MV_per_cm": {"r²SCAN+rVV10": [42.9, 43.1], "r²SCAN": [42.9, 43.0], "PBEsol": [39.6, 40.1], "LDA": [41.1, 42.0]}, "reversed_state's_energy_meV_per_formula_unit": {"r²SCAN+rVV10": 0.7, "r²SCAN": 0.8, "PBEsol": 0.6, "LDA": 0.6}, "r²SCAN+rVV10": {"anions'_mean_travel_against_the_cations_A": 1.224, "effective_charge_of_an_anion_over_that_travel_e": -2.95, "images": {"charge_switched_uC_per_cm2": [0.0, 7.5, 19.9, 40.8, 71.2, 105.5, 141.8, 176.5, 210.4, 240.5, 261.9, 274.8, 282.5], "energy_meV_per_formula_unit": [0.0, 24.0, 88.2, 201.2, 357.0, 484.1, 532.4, 487.7, 365.7, 213.0, 96.2, 26.8, 0.7], "largest_force_left_eV_per_A": 0.04}}, "top": {"r²SCAN+rVV10": {"a_A": 3.07, "c_A": 4.543, "c_over_a": 1.48, "mean_u": 0.5003, "least_and_most_buckling_of_a_column_A": [-0.01, 0.01], "volume_per_cation_site_A3": 18.54, "by_element": {"Al": {"coordination": 3.3, "bond_A": 1.797, "bader_charge_e": 2.52}, "Zn": {"coordination": 3.2, "bond_A": 1.87, "bader_charge_e": 1.11}, "Si": {"coordination": 3.3, "bond_A": 1.702, "bader_charge_e": 3.18}, "N": {"coordination": 3.3, "bond_A": 1.792, "bader_charge_e": -2.46}}, "mean_stress_in_the_plane_GPa": -38.8}, "gap_eV": {"r²SCAN+rVV10": 3.77, "HSE06": 4.5}}}}, "lowest_free_path_found": {"search": "PET-MAD relaxed 10 paths, towards 1 reversed state. The one that was kept, by its r²SCAN+rVV10 top, began as the route by the layered hexagonal structure, taken by single columns. It has 19 high summits in PET-MAD, of which r²SCAN+rVV10 refined 1.", "barrier_meV_per_formula_unit": {"r²SCAN+rVV10": 94.2, "r²SCAN": 90.1, "PBEsol": 91.1, "LDA": 95.2, "HSE06": 90.4}, "r²SCAN+rVV10": {"barrier_eV_per_cell": 4.52, "barrier_over_the_lowest_uniform_one": 0.18, "columns_at_the_top": {"under a fifth of the way": 9, "on their way": 1, "over four fifths of the way": 14}}, "top": {"r²SCAN+rVV10": {"a_A": 3.07, "c_A": 5.106, "c_over_a": 1.663, "mean_u": 0.5225, "least_and_most_buckling_of_a_column_A": [-0.72, 0.73], "volume_per_cation_site_A3": 20.83, "by_element": {"Al": {"coordination": 3.9, "bond_A": 1.868, "bader_charge_e": 2.5}, "Zn": {"coordination": 3.8, "bond_A": 1.992, "bader_charge_e": 1.09}, "Si": {"coordination": 3.9, "bond_A": 1.768, "bader_charge_e": 3.15}, "N": {"coordination": 3.8, "bond_A": 1.863, "bader_charge_e": -2.44}}, "mean_stress_in_the_plane_GPa": -6.2}, "gap_eV": {"r²SCAN+rVV10": 3.64, "HSE06": 4.47}}}, "changes": {"from": "AlN with Zn on 8.33% of the cation sites and Si on 8.33% of the cation sites, as a (0001) film at 0% biaxial strain", "the barrier to uniform reversal by the layered hexagonal structure, in meV per formula unit": {"r²SCAN+rVV10": 76.0, "r²SCAN": 74.0, "PBEsol": 74.9, "LDA": 78.5, "HSE06": 75.5, "methods_agree_on_the_sign": "yes"}, "the barrier on the lowest free path found, in meV per formula unit": {"r²SCAN+rVV10": 3.5, "r²SCAN": 3.1, "PBEsol": 3.7, "LDA": 4.0, "HSE06": 3.1, "methods_agree_on_the_sign": "yes"}, "the polarisation that reverses by the layered hexagonal structure, in μC/cm²": {"r²SCAN+rVV10": 4.7, "r²SCAN": 4.6, "PBEsol": 4.9, "LDA": 5.0, "methods_agree_on_the_sign": "yes"}}, "r²SCAN+rVV10_structure_at_the_top_by_the_layered_hexagonal_structure": {"cell_A": [[9.209, 0.0, 0.0], [0.0, 10.634, 0.0], [0.0, 0.0, 9.087]], "fractional_positions": {"Al": "0.0034 0.0002 0.9772; 0.1686 0.2478 0.9772; 0.9979 0.1687 0.2200; 0.1691 0.4202 0.2084; 0.9975 0.0006 0.4617; 0.1658 0.2546 0.4605; 0.0008 0.1656 0.7186; 0.1635 0.4116 0.7286; 0.9998 0.5011 0.9639; 0.1665 0.7531 0.9555; 0.0011 0.6668 0.2229; 0.1698 0.9146 0.2317; 0.0017 0.4996 0.4738; 0.1696 0.7459 0.4833; 0.9984 0.6665 0.7163; 0.1660 0.9217 0.7071; 0.3327 0.0001 0.9754; 0.4959 0.2516 0.9667; 0.3357 0.1655 0.2326; 0.4978 0.4213 0.2134; 0.5010 0.2540 0.4718; 0.3308 0.1630 0.7057; 0.3355 0.5006 0.9392; 0.5017 0.7482 0.9488; 0.5008 0.9120 0.2204; 0.4973 0.7454 0.4904; 0.5007 0.9220 0.7186; 0.8348 0.2521 0.9631; 0.6642 0.1685 0.2088; 0.6665 0.0009 0.4643; 0.8309 0.2487 0.4756; 0.6668 0.1629 0.7299; 0.8366 0.4147 0.7173; 0.6658 0.4995 0.9471; 0.8333 0.7477 0.9652; 0.8298 0.9164 0.2093; 0.6634 0.4979 0.4915; 0.8332 0.7529 0.4740; 0.6712 0.6692 0.7139; 0.8336 0.9195 0.7295", "Zn": "0.3368 0.9990 0.4668; 0.5029 0.4098 0.7288; 0.3317 0.6727 0.7361; 0.6635 0.0000 0.9710", "Si": "0.3348 0.6631 0.2062; 0.3340 0.5015 0.4963; 0.8320 0.4188 0.2213; 0.6659 0.6631 0.2264", "N": "0.9996 0.9995 0.2205; 0.1665 0.2537 0.2215; 0.9993 0.1696 0.4623; 0.1752 0.4242 0.4692; 0.9990 0.0021 0.7186; 0.1649 0.2484 0.7166; 0.9994 0.1681 0.9766; 0.1675 0.4175 0.9665; 0.9922 0.4954 0.2208; 0.1768 0.7432 0.2229; 0.9989 0.6655 0.4630; 0.1596 0.9110 0.4657; 0.0006 0.5001 0.7176; 0.1576 0.7550 0.7167; 0.0019 0.6660 0.9765; 0.1657 0.9156 0.9738; 0.3342 0.9991 0.2067; 0.4996 0.2548 0.2227; 0.3322 0.1750 0.4667; 0.4906 0.4255 0.4560; 0.3325 0.9988 0.7361; 0.4994 0.2397 0.7165; 0.3328 0.1680 0.9722; 0.4996 0.4209 0.9848; 0.3308 0.5078 0.2229; 0.5017 0.7345 0.2214; 0.3342 0.6563 0.4567; 0.5065 0.9064 0.4599; 0.3272 0.4978 0.7126; 0.5086 0.7535 0.7191; 0.3332 0.6652 0.9852; 0.4937 0.9085 0.9792; 0.6663 0.0019 0.2336; 0.8315 0.2620 0.2180; 0.6660 0.1701 0.4660; 0.8328 0.4169 0.4664; 0.6687 0.9995 0.7014; 0.8340 0.2498 0.7213; 0.6668 0.1761 0.9724; 0.8332 0.4195 0.9726; 0.6760 0.5034 0.2230; 0.8234 0.7438 0.2197; 0.6675 0.6639 0.4650; 0.8342 0.9161 0.4654; 0.6749 0.5035 0.7167; 0.8351 0.7513 0.7200; 0.6667 0.6638 0.9755; 0.8406 0.9123 0.9733"}}, "run_times": ["one route's r²SCAN+rVV10 relaxations and elastic bands in our DFT code, with starts and steps from PET-MAD (96 atoms): 770 s on 8 vCPUs (Intel Xeon).", "a search for paths with PET-MAD, and its r²SCAN+rVV10 saddles in our DFT code, 2 runs (96 atoms): 2,577 to 7,415 s each on 16 vCPUs (AMD EPYC, Intel Xeon).", "r²SCAN+rVV10 single points in our DFT code, with a search for lower electronic states and Bader charges (96 atoms): 353 s on 8 vCPUs (Intel Xeon).", "the phases, bands and saddle relaxed again in r²SCAN, in our DFT code, with steps from PET-MAD (96 atoms): 589 s on 8 vCPUs (Intel Xeon).", "r²SCAN single points in our DFT code, with a search for lower electronic states (96 atoms): 67 s on 8 vCPUs (AMD EPYC 9755).", "the phases, bands and saddle relaxed again in PBEsol, in our DFT code, with steps from PET-MAD (96 atoms): 417 s on 8 vCPUs (Intel Xeon).", "PBEsol single points in our DFT code, with a search for lower electronic states (96 atoms): 53 s on 8 vCPUs (AMD EPYC).", "the phases, bands and saddle relaxed again in LDA, in our DFT code, with steps from PET-MAD (96 atoms): 337 s on 8 vCPUs (AMD EPYC).", "LDA single points in our DFT code, with a search for lower electronic states (96 atoms): 29 s on 8 vCPUs (AMD EPYC).", "HSE06 single points in our DFT code, with a search for lower electronic states (96 atoms): 23 s on one H100.", "r²SCAN+rVV10 single points in our DFT code, with a search for lower electronic states and Berry phases (96 atoms): 368 s on 8 vCPUs (Intel Xeon).", "r²SCAN single points in our DFT code, with a search for lower electronic states and Berry phases (96 atoms): 137 s on 8 vCPUs (AMD EPYC 9755).", "PBEsol single points in our DFT code, with a search for lower electronic states and Berry phases (96 atoms): 101 s on 8 vCPUs (AMD EPYC).", "LDA single points in our DFT code, with a search for lower electronic states and Berry phases (96 atoms): 89 s on 8 vCPUs (AMD EPYC)."]}